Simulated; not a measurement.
{"formula": "ZrMn2Si2", "space_group": "I4/mmm", "property": "Bader charges", "method": {"name": "r²SCAN, with Bader's analysis of the density", "program": "our DFT code", "known_error": "In our tests on over 100 crystals, our DFT code's and VASP's mean charges of an element differed by 0.01 e in the median, and by about 0.3 e at most, in perchlorates, where our DFT code's match a calculation with all the electrons."}, "notes": ["A Bader charge is not an oxidation state: in a salt it's usually smaller, and in an alloy it also counts how the atoms share the space.", "Our own script averages the atoms' charges, and gives any maximum of the density on a bond between two like atoms of a non-metal or metalloid to those atoms.", "Electrons between the atoms, as in an electride, count as an atom's unless the density has a maximum there.", "The remaining notes are on the crystal's structure and ground state.", "r²SCAN can give a metal moments that are too large, or that the real one lacks, and can choose the wrong order."], "values": {"mean_charges_e": {"Zr": 1.61, "Mn": 0.14, "Si": -0.94}, "mean_basin_volumes_Å3": {"Zr": 14.1, "Mn": 12.2, "Si": 17.0}}, "structure": {"cell": {"a": 3.725, "c": 10.435}, "sites": [["Zr", "2a", 0, 0, 0], ["Mn", "4d", 0, 0.5, 0.25], ["Si", "4e", 0, 0, 0.3883]], "relaxed_in": "r²SCAN", "starting_structure": "a calculated one from the Open Quantum Materials Database"}, "ground_state": {"method": "r²SCAN", "program": "our DFT code", "energy_above_hull_meV_per_atom": 0, "magnetic_order": "ferromagnetic"}, "run_times": {"this_property": ["Our DFT code, r²SCAN single point with Bader charges (5 atoms, 1,568 k-points, spin-polarised): 38 s on 4 vCPUs (AMD EPYC)."]}}